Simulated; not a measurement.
{"film": "amorphous Hf₂Si₂O₅N₂", "gas": "HF", "bond": "Hf–N", "reaction": "Hf–N + HF → Hf–F + H–N", "method": "Plane-wave PAW DFT in VASP 6.6.1, at Γ, in fixed periodic cells with one molecule and no spin. The learned potential PET-MAD, with D3(BJ), proposed paths from each bond's roomiest sides, chose the bonds that DFT repeats, and chose the optimiser's steps. r²SCAN+rVV10 converged every minimum and saddle on its own forces at 400 eV, and relaxed down both sides of each saddle. Vibrations, and the energies that an outcome or a doubt quotes, are also at those settings. The other energies are single points at those structures, at 600 eV and with harder PAW datasets for most non-metals, in r²SCAN+rVV10, r²SCAN, rev-vdW-DF2 and PBE0-D3(BJ), of which the last three may prefer other structures. The top and the products were also tried as a triplet and with opposed spins, in r²SCAN+rVV10.", "cells": "The film is modelled by 6 periodic cells, with no surface, which were chosen from 12 for a low energy, a wide gap and few dangling bonds. First the learned potential PET-MAD-S 1.6 quenched them from the melt at a median of about 70 K/ps, with springs to keep hot anions from pairing. r²SCAN, in an earlier build of our DFT code, then aged each by keeping whichever of over 100 local disturbances lowered it, and r²SCAN+rVV10 relaxed it to zero stress. This record uses 3 of them, with their atoms relaxed again in VASP.", "atoms_in_a_cell": {"Hf": 20, "N": 20, "O": 50, "Si": 20}, "check_against_measurements": "These reactions missed our check against the literature, which is thin, and covers only H₂O and H₂ at Si–O, Ge–O, Si–Si and Si–N. With zero-point energies, r²SCAN+rVV10's lowest energies of reaction were 0.5 to 1.6 eV under four measured enthalpies, in silica, a sodium silicate and amorphous silicon, with one sign right. That mean error of 1.1 eV, or 530% of their size, misses both our first mark of 35% and the looser 0.3 eV that replaced it. Looking afterwards, we found each measured value between our lowest and typical ones, so these quickly made cells' most strained bonds are probably weaker than those that such measurements see. Only two of three measured orders were right, as H₂ came out harder to free from silicon than from its nitride. Two barriers met their mark of 25% on average, which says little: H₂'s release from silicon was 36% too high, and SiO₂'s typical barrier for H₂O matched a value that a model only extrapolates from the growth of cracks.", "known_errors": "In 14 such reactions of small molecules, all four functionals put the top too low against CCSD(T), by 0.16 to 0.23 eV on average (12 to 18%). So their agreement doesn't bound the error, and a rate may be 10³ to 10⁴ times too high at 25 °C, though tunnelling would raise the true one. Their energies of reaction were 0.03 to 0.05 eV off (4 to 8%). At 26 bonds in films, none of them a sulphide or selenide, our second DFT code agreed in r²SCAN+rVV10 to about 0.01 eV (1 to 2%). So did a 2×2×2 mesh, but for In₂O₃ and silicon's Si–Si, where it was 0.05 to 0.08 eV higher (3 to 13%). The search can miss the molecule's lowest pose near a bond, which leaves a barrier too low. The rest is by the learned potential. In a cell twice as wide, tops moved by 0.05 eV on average (3%) and products by 0.08 eV (13%), mostly down. The choice of random bonds leaves a typical value unsure by about 0.2 eV (11% of a top, and 27% of an energy of reaction), and a lowest value depends on these cells' few most strained bonds. The search is less sure in a film with a metal. In three of six such cases, twice the effort found a top or products 0.3 to 0.4 eV lower (about half the lowest values' mean size). It moved medians by up to 0.4 eV (45% of their mean size) for H₂O, and by up to 1.9 eV (160%) for HBr in Al₂O₃, so a large molecule's typical values in a dense film mean little.", "definitions": "The molecule H–Y splits across one of the film's bonds M–X, to give M–Y and X–H. Here M is Hf, X is N, and Y is the molecule's F. At a metal, Y usually ends among several cations, of which M is only one and needn't be the nearest, so a film's different bonds can give much the same products. Energies over the free gas include the strain of making room in a cell of fixed volume, which a surface would spare, and which can outweigh the bonds' own energies in a dense film or for a large molecule. The molecule reacts alone, inside the film. A second molecule, a surface, a charge or a radical can lower the barrier greatly. Other reactions, as where H goes to an atom that isn't bonded to M, weren't searched, and may be easier or end lower. These products too may lie lower once they have moved further apart. The top is the path's highest saddle, and the barrier counts from the lowest minimum found before it, which is usually the intact molecule near the bond or bound to M. Its way through the film to that minimum isn't included, and may be the slower step. The potential also proposed other forms of the molecule and of the products near the path's two ends, and the ways between those and the path weren't followed. The energy of reaction is that of the products' lowest form found. Where the film relaxed lower once the gas was taken away, energies count from that. Rates are for one bond, by harmonic transition-state theory, with no tunnelling or back reaction. Only the molecule, M, X and X's own H vibrate, none more softly than 60 cm⁻¹. A prefactor goes with the barrier as given, and so holds the zero-point term. The rate at 1 bar is the rate once there times the chance that a molecule is there, in equilibrium with an ideal gas, and free energies have each gas at 1 bar. The film needn't last at these temperatures.", "search": "The cells have 112 such bonds. The potential searched 24 at random, and 24 more whose tops or products were their cell's lowest in a quicker look at the rest. At the random ones it found the molecule splitting at another bond first at 13, the molecule falling apart once it was put there at 6, a saddle at 3, products that didn't last at 1 and no path at 1. Those counts aren't DFT's.", "summary_eV": {"the lowest top over the free gas": {"note": "Of the 7 bonds studied, the molecule splits at another bond first at 5 and falls apart with no barrier once it's put there at 2. The lowest start with no barrier lies about 0.5 eV under the free gas, in r²SCAN+rVV10. By the potential, the molecule splits at another bond first at 13 of 24 random bonds, so it may have easier ways to react."}, "the barrier at the bond with the lowest top": {"note": "Of the 7 bonds studied, the molecule splits at another bond first at 5 and falls apart with no barrier once it's put there at 2. By the potential, the molecule splits at another bond first at 13 of 24 random bonds, so it may have easier ways to react."}, "the lowest energy of reaction": {"r²SCAN+rVV10": -2.2, "r²SCAN": -1.98, "rev-vdW-DF2": -1.96, "PBE0-D3(BJ)": -1.95, "note": "M and X stay bonded."}, "a typical top over the free gas": {"note": "Of the 3 typical bonds studied, the molecule splits at another bond first at 3."}, "a typical barrier": {"note": "None is given at a metal, where it would mostly measure dragging a bound molecule from another cation to a crowded bond."}, "a typical energy of reaction": {"r²SCAN+rVV10": -0.72, "r²SCAN": -0.52, "rev-vdW-DF2": -0.44, "PBE0-D3(BJ)": -0.53, "note": "It's over 3 bonds. The potential found a path of this reaction's own at only 9 of 24 random bonds. M and X stay bonded at 3 of them."}}, "methods_agree_on": {"the sign of the lowest energy of reaction": true, "the sign of a typical energy of reaction": true, "the order of their energies of reaction": false}, "bonds": [{"cell": 1, "atoms_M_and_X": [4, 39], "chosen_for": "being typical", "outcome": "By the potential, the molecule splits at another bond first, so only these products are given, as DFT relaxed them from the potential's. M and X stay bonded in the products.", "over_the_free_gas_and_the_bare_film_eV": {"products": {"r²SCAN+rVV10": -0.72, "r²SCAN": -0.51, "rev-vdW-DF2": -0.42, "PBE0-D3(BJ)": -0.5}}, "r²SCAN+rVV10": {"zero-point_energies_to_add_eV": {"products": 0.12}, "bare_film": {"M's_neighbours_Å": "O 1.98, O 2.02, O 2.04, O 2.13, N 2.21, O 2.51", "X's_neighbours_Å": "Si 1.70, Hf 2.14, Hf 2.21, Hf 2.37", "angles_at_X_from_M_degrees": [99, 104, 120], "distances_Å": {"M–X": 2.21}, "Bader_charges": {"M": 2.65, "X": -1.98}, "gap_at_Γ_eV": {"r²SCAN+rVV10": 3.65, "PBE0-D3(BJ)": 5.32}}, "products": {"distances_Å": {"M–X": 2.28, "M–Y": 2.07, "Y–H": 2.23, "X–H": 1.05}, "Bader_charges": {"M": 2.69, "X": -1.82, "Y": -0.76, "H": 0.42}, "Y's_neighbours_Å": "Hf 2.07, Hf 2.15", "other_bonds_changed": {"made": {"Hf–F(Y)": 1, "Hf–O": 1}, "parted": {"Hf–O": 2}}, "gap_at_Γ_eV": {"r²SCAN+rVV10": 3.75, "PBE0-D3(BJ)": 5.47}}, "atoms_about_M_in_the_products_Å": "Hf(M) 0.00 0.00 0.00; O 1.49 1.15 -0.51; O -0.46 -0.98 -1.71; F(Y) -0.50 1.51 1.32; O 0.22 -1.99 0.80; O -1.22 1.54 -0.95; N(X) -1.92 -0.52 1.13; H(H) -1.50 -0.34 2.07; O 1.80 -0.28 2.02; Hf -0.97 3.21 0.10; Si -2.77 -1.99 0.77; Si 1.12 0.56 3.34; N -0.26 -0.46 3.64; Hf -3.38 1.10 1.13; O -3.62 0.70 -0.91; N -2.87 -2.33 -0.90; O 0.96 2.18 2.98; Hf -0.72 -2.38 2.94; O 0.96 3.67 0.78; N -2.69 3.04 1.22; N -2.23 -3.24 1.75; O -4.28 -1.30 1.09", "rates": {"25 °C": {"free_energy_of_reaction_eV": -0.17}, "400 °C": {"free_energy_of_reaction_eV": 0.44}, "900 °C": {"free_energy_of_reaction_eV": 1.23}}}}, {"cell": 1, "atoms_M_and_X": [20, 36], "chosen_for": "being typical", "outcome": "By the potential, the molecule splits at another bond first, so only these products are given, as DFT relaxed them from the potential's. M and X stay bonded in the products.", "over_the_free_gas_and_the_bare_film_eV": {"products": {"r²SCAN+rVV10": -0.68, "r²SCAN": -0.48, "rev-vdW-DF2": -0.37, "PBE0-D3(BJ)": -0.55}}, "r²SCAN+rVV10": {"zero-point_energies_to_add_eV": {"products": 0.13}, "bare_film": {"M's_neighbours_Å": "O 2.00, N 2.00, O 2.05, O 2.10, O 2.23, O 2.46", "X's_neighbours_Å": "Si 1.69, Si 1.69, Hf 2.00", "angles_at_X_from_M_degrees": [100, 139], "distances_Å": {"M–X": 2.0}, "Bader_charges": {"M": 2.53, "X": -2.1}, "gap_at_Γ_eV": {"r²SCAN+rVV10": 3.65, "PBE0-D3(BJ)": 5.32}}, "products": {"distances_Å": {"M–X": 2.18, "M–Y": 2.16, "Y–H": 3.09, "X–H": 1.04}, "Bader_charges": {"M": 2.59, "X": -1.94, "Y": -0.77, "H": 0.47}, "Y's_neighbours_Å": "Hf 2.15, Hf 2.16", "other_bonds_changed": {"made": {"Hf–F(Y)": 1}, "parted": {"Hf–O": 1}}, "gap_at_Γ_eV": {"r²SCAN+rVV10": 3.56, "PBE0-D3(BJ)": 5.29}}, "atoms_about_M_in_the_products_Å": "Hf(M) 0.00 0.00 0.00; O 0.55 1.57 1.12; O 1.99 0.37 -0.43; O -0.94 -1.91 0.36; F(Y) -1.26 0.26 1.74; N(X) -1.37 1.57 -0.63; O 0.19 0.47 -2.17; O 1.08 -1.32 1.60; H(H) -0.76 2.39 -0.44; Si -0.33 -2.19 1.88; Si -1.27 1.30 -2.35; Si -2.88 2.09 0.02; Hf -0.66 1.89 3.01; O -1.09 -1.65 3.21; O -2.44 2.58 1.54; N -2.66 0.60 -2.92; O -3.92 0.87 0.08; N -1.24 2.78 -3.18; O -3.50 -0.47 2.86; O -0.21 4.49 -1.09; Si -2.71 -1.86 3.28; O -3.11 3.37 -0.96", "rates": {"25 °C": {"free_energy_of_reaction_eV": -0.12}, "400 °C": {"free_energy_of_reaction_eV": 0.49}, "900 °C": {"free_energy_of_reaction_eV": 1.28}}}}, {"cell": 2, "atoms_M_and_X": [3, 33], "chosen_for": "being typical", "outcome": "By DFT, the molecule splits at another bond first, so only these products are given, as DFT relaxed them from the potential's. M and X stay bonded in the products.", "over_the_free_gas_and_the_bare_film_eV": {"products": {"r²SCAN+rVV10": -0.77, "r²SCAN": -0.57, "rev-vdW-DF2": -0.52, "PBE0-D3(BJ)": -0.53}}, "r²SCAN+rVV10": {"zero-point_energies_to_add_eV": {"products": 0.08}, "bare_film": {"M's_neighbours_Å": "O 1.98, N 2.20, N 2.21, N 2.22, O 2.23, O 2.39, N 2.81", "X's_neighbours_Å": "Hf 2.06, Hf 2.17, Hf 2.20, Hf 2.22", "angles_at_X_from_M_degrees": [94, 112, 113], "distances_Å": {"M–X": 2.22}, "Bader_charges": {"M": 2.52, "X": -1.71}, "gap_at_Γ_eV": {"r²SCAN+rVV10": 3.14, "PBE0-D3(BJ)": 4.85}}, "products": {"distances_Å": {"M–X": 2.3, "M–Y": 2.26, "Y–H": 3.05, "X–H": 1.05}, "Bader_charges": {"M": 2.59, "X": -1.62, "Y": -0.77, "H": 0.42}, "Y's_neighbours_Å": "Hf 2.15, Hf 2.26", "other_bonds_changed": {"made": {"Hf–F(Y)": 1}}, "gap_at_Γ_eV": {"r²SCAN+rVV10": 2.92, "PBE0-D3(BJ)": 4.63}}, "atoms_about_M_in_the_products_Å": "Hf(M) 0.00 0.00 0.00; O 0.17 -2.02 0.38; N -1.55 -0.15 1.50; N 1.45 -0.17 1.68; F(Y) -1.44 1.61 -0.68; O -1.86 -0.77 -1.05; N(X) 0.37 0.62 -2.18; O 1.06 2.04 -0.07; Si -2.73 -0.44 0.32; Hf 2.19 1.59 -1.70; H(H) 0.40 1.18 -3.08; Hf -1.89 1.10 -2.72; Hf 0.86 -1.07 -3.52; O -3.91 0.60 0.04; O -1.12 -0.63 -3.90; O 2.81 0.21 -3.22; O -3.12 2.67 -2.53; O 1.06 1.01 -4.75; N -1.44 1.97 -4.56; Si -0.17 1.61 -5.66", "rates": {"25 °C": {"free_energy_of_reaction_eV": -0.27}, "400 °C": {"free_energy_of_reaction_eV": 0.31}, "900 °C": {"free_energy_of_reaction_eV": 1.06}}}}, {"cell": 2, "atoms_M_and_X": [3, 40], "chosen_for": "a low top", "outcome": "By DFT, the molecule splits at another bond first, so only these products are given, as DFT relaxed them from the potential's. M and X stay bonded in the products.", "over_the_free_gas_and_the_bare_film_eV": {"products": {"r²SCAN+rVV10": -1.43, "r²SCAN": -1.24, "rev-vdW-DF2": -1.16, "PBE0-D3(BJ)": -1.21}}, "r²SCAN+rVV10": {"zero-point_energies_to_add_eV": {"products": 0.12}, "bare_film": {"M's_neighbours_Å": "O 1.98, N 2.20, N 2.21, N 2.22, O 2.23, O 2.39, N 2.81", "X's_neighbours_Å": "Si 1.69, Si 1.78, Hf 2.21, Hf 2.59", "angles_at_X_from_M_degrees": [94, 94, 142], "distances_Å": {"M–X": 2.21}, "Bader_charges": {"M": 2.52, "X": -2.16}, "gap_at_Γ_eV": {"r²SCAN+rVV10": 3.14, "PBE0-D3(BJ)": 4.85}}, "products": {"distances_Å": {"M–X": 2.36, "M–Y": 2.22, "Y–H": 2.25, "X–H": 1.03}, "Bader_charges": {"M": 2.55, "X": -1.96, "Y": -0.77, "H": 0.47}, "Y's_neighbours_Å": "Hf 2.19, Hf 2.22", "other_bonds_changed": {"made": {"Hf–F(Y)": 1}, "parted": {"Hf–N(X)": 1}}, "gap_at_Γ_eV": {"r²SCAN+rVV10": 3.02, "PBE0-D3(BJ)": 4.73}}, "atoms_about_M_in_the_products_Å": "Hf(M) 0.00 0.00 0.00; N 0.35 0.43 -2.01; O -0.10 -2.00 0.66; F(Y) -1.42 1.59 -0.61; O -1.87 -0.80 -0.94; N 1.44 -0.25 1.72; O 1.11 1.98 -0.02; N(X) -1.71 0.22 1.61; H(H) -1.90 1.24 1.56; Si -2.76 -0.48 0.39; Hf -1.80 1.02 -2.68; Si -1.81 -0.13 3.41; O -3.28 -1.93 0.93; O -3.96 0.53 0.12; N -0.32 0.40 4.03; O -0.40 4.04 0.76; O -1.97 -1.75 3.56; O -3.15 2.53 -2.48; O -3.04 0.66 4.00", "rates": {"25 °C": {"free_energy_of_reaction_eV": -0.88}, "400 °C": {"free_energy_of_reaction_eV": -0.28}, "900 °C": {"free_energy_of_reaction_eV": 0.49}}}}, {"cell": 2, "atoms_M_and_X": [7, 28], "chosen_for": "low products", "outcome": "By the potential, the molecule splits at another bond first, so only these products are given, as DFT relaxed them from the potential's. M and X stay bonded in the products.", "over_the_free_gas_and_the_bare_film_eV": {"products": {"r²SCAN+rVV10": -2.2, "r²SCAN": -1.98, "rev-vdW-DF2": -1.96, "PBE0-D3(BJ)": -1.95}}, "r²SCAN+rVV10": {"zero-point_energies_to_add_eV": {"products": 0.11}, "bare_film": {"M's_neighbours_Å": "N 1.96, O 2.12, N 2.12, O 2.16, O 2.36, N 2.55", "X's_neighbours_Å": "Si 1.68, Si 1.70, Hf 2.12", "angles_at_X_from_M_degrees": [121, 123], "distances_Å": {"M–X": 2.12}, "Bader_charges": {"M": 2.49, "X": -2.18}, "gap_at_Γ_eV": {"r²SCAN+rVV10": 3.14, "PBE0-D3(BJ)": 4.85}}, "products": {"distances_Å": {"M–X": 2.34, "M–Y": 2.26, "Y–H": 3.24, "X–H": 1.04}, "Bader_charges": {"M": 2.57, "X": -1.97, "Y": -0.81, "H": 0.45}, "Y's_neighbours_Å": "Hf 2.22, Hf 2.26", "other_bonds_changed": {"made": {"Hf–F(Y)": 1}}, "gap_at_Γ_eV": {"r²SCAN+rVV10": 3.17, "PBE0-D3(BJ)": 4.87}}, "atoms_about_M_in_the_products_Å": "Hf(M) 0.00 0.00 0.00; N -1.49 -0.60 1.20; O -1.51 0.63 -1.19; O 0.04 -1.55 -1.46; F(Y) 1.69 0.50 -1.41; N(X) 1.34 0.38 1.88; O 1.09 -2.04 0.73; H(H) 1.76 -0.53 1.65; N -0.27 2.49 0.28; Si 0.82 -2.78 -0.70; Si 1.27 3.00 -0.30; O 2.53 2.19 0.41; Si 0.71 0.01 3.48; O 0.06 -1.48 3.23; Si 2.76 1.47 1.84; N 1.10 2.96 -2.01; N 0.76 0.24 -4.11; Hf 2.02 1.63 -3.30; O -0.20 1.12 4.22; Hf 1.77 -3.31 2.49; N 4.17 0.59 2.11; O 3.44 -2.18 2.47; O 2.69 2.22 3.31; O 2.00 -0.13 4.45; O 3.87 2.10 -2.13", "rates": {"25 °C": {"free_energy_of_reaction_eV": -1.67}, "400 °C": {"free_energy_of_reaction_eV": -1.08}, "900 °C": {"free_energy_of_reaction_eV": -0.32}}}}, {"cell": 2, "atoms_M_and_X": [12, 23], "chosen_for": "a low top", "outcome": "Once put beside the bond, the molecule falls apart with no barrier. It was let go from a structure that the potential had relaxed with the molecule held together, which is no minimum, and which r²SCAN+rVV10 at 400 eV puts about 0.5 eV under the free gas. M and X stay bonded in the products.", "over_the_free_gas_and_the_bare_film_eV": {"products": {"r²SCAN+rVV10": -1.61, "r²SCAN": -1.4, "rev-vdW-DF2": -1.33, "PBE0-D3(BJ)": -1.34}}, "r²SCAN+rVV10": {"zero-point_energies_to_add_eV": {"products": 0.12}, "bare_film": {"M's_neighbours_Å": "N 2.01, O 2.02, N 2.08, O 2.10, N 2.33", "X's_neighbours_Å": "Si 1.77, Si 1.79, Hf 2.29, Hf 2.33", "angles_at_X_from_M_degrees": [85, 87, 141], "distances_Å": {"M–X": 2.33}, "Bader_charges": {"M": 2.46, "X": -2.18}, "gap_at_Γ_eV": {"r²SCAN+rVV10": 3.14, "PBE0-D3(BJ)": 4.85}}, "products": {"distances_Å": {"M–X": 2.51, "M–Y": 2.19, "Y–H": 1.71, "X–H": 1.03}, "Bader_charges": {"M": 2.51, "X": -2.02, "Y": -0.8, "H": 0.48}, "Y's_neighbours_Å": "Hf 2.19, Hf 2.19", "other_bonds_changed": {"made": {"Hf–F(Y)": 1}, "parted": {"Hf–O": 1}}, "gap_at_Γ_eV": {"r²SCAN+rVV10": 3.08, "PBE0-D3(BJ)": 4.78}}, "atoms_about_M_in_the_products_Å": "Hf(M) 0.00 0.00 0.00; O 1.51 0.93 0.97; N 1.13 -0.28 -1.68; O -0.68 1.94 -0.50; N -0.26 -1.74 1.18; F(Y) -2.19 0.15 -0.09; N(X) -1.11 -1.79 -1.36; H(H) -1.91 -1.19 -1.12; Si 0.27 -1.50 -2.47; Si -0.82 -2.84 0.05; Hf -2.52 1.50 -1.79; O -2.17 1.78 2.02; N -0.57 -1.19 -3.88; O 0.88 -3.02 -2.79; N -0.06 -4.19 -0.58; O -2.34 -3.57 0.24; N -3.58 2.60 -0.37; N -3.76 -0.01 -2.41; Hf -2.59 -1.49 -3.38; O -4.28 -1.83 0.26; O -3.74 -2.83 -2.41", "rates": {"25 °C": {"free_energy_of_reaction_eV": -1.07}, "400 °C": {"free_energy_of_reaction_eV": -0.47}, "900 °C": {"free_energy_of_reaction_eV": 0.29}}}}, {"cell": 3, "atoms_M_and_X": [18, 39], "chosen_for": "a low top", "outcome": "Once put beside the bond, the molecule falls apart with no barrier. It was let go from a structure that the potential had relaxed with the molecule held together, which is no minimum, and which r²SCAN+rVV10 at 400 eV puts about 0.1 eV under the free gas. The products' lowest form is 0.37 eV under the path's own end. M and X stay bonded in the products.", "over_the_free_gas_and_the_bare_film_eV": {"products": {"r²SCAN+rVV10": -1.85, "r²SCAN": -1.64, "rev-vdW-DF2": -1.51, "PBE0-D3(BJ)": -1.65}}, "r²SCAN+rVV10": {"zero-point_energies_to_add_eV": {"products": 0.13}, "bare_film": {"M's_neighbours_Å": "O 2.08, N 2.09, N 2.10, O 2.15, O 2.19, N 2.20", "X's_neighbours_Å": "Si 1.69, Hf 2.03, Hf 2.09", "angles_at_X_from_M_degrees": [111, 122], "distances_Å": {"M–X": 2.09}, "Bader_charges": {"M": 2.56, "X": -1.89}, "gap_at_Γ_eV": {"r²SCAN+rVV10": 3.23, "PBE0-D3(BJ)": 4.96}}, "products": {"distances_Å": {"M–X": 2.27, "M–Y": 2.21, "Y–H": 3.56, "X–H": 1.04}, "Bader_charges": {"M": 2.63, "X": -1.78, "Y": -0.75, "H": 0.43}, "Y's_neighbours_Å": "Hf 2.06, Hf 2.21", "other_bonds_changed": {"made": {"Hf–F(Y)": 1}}, "gap_at_Γ_eV": {"r²SCAN+rVV10": 3.3, "PBE0-D3(BJ)": 5.02}}, "atoms_about_M_in_the_products_Å": "Hf(M) 0.00 0.00 0.00; O 1.03 -1.73 -0.47; N -0.63 0.94 1.79; N 1.90 0.91 -0.31; O -0.73 -1.71 1.09; F(Y) 0.48 -0.08 -2.16; O -0.56 2.00 -0.85; N(X) -1.95 -0.06 -1.15; H(H) -2.59 0.23 -0.39; O 1.88 -0.94 1.90; O -1.21 -2.68 -1.63; Hf 2.31 0.85 -2.30; Si -2.52 -1.65 -1.59; Hf -2.05 1.75 -2.32; O -3.25 -2.09 -0.16; O -3.76 0.93 0.91; O 1.16 1.48 -3.90; O -0.54 -2.00 -4.00; N -3.43 -1.67 -3.02; O 2.32 -0.79 -4.20; Hf -4.58 -1.02 1.32; O -4.08 1.83 -2.12; O -5.43 -0.31 -0.56", "rates": {"25 °C": {"free_energy_of_reaction_eV": -1.29}, "400 °C": {"free_energy_of_reaction_eV": -0.68}, "900 °C": {"free_energy_of_reaction_eV": 0.11}}}}], "run_times": ["r²SCAN+rVV10 relaxation of the film alone, in VASP, 3 runs (110 atoms): 228 to 423 s each on 16 vCPUs (AMD EPYC, Intel Xeon).", "a search for the reaction's paths with the learned potential PET-MAD and D3(BJ), 3 runs (112 atoms): 4,461 to 7,124 s each on 8 vCPUs (AMD EPYC).", "r²SCAN+rVV10 search for the saddle and its two sides, in VASP, with the learned potential PET-MAD choosing the steps, 4 runs (112 atoms): 811 to 3,601 s each on 16 vCPUs (AMD EPYC, Intel Xeon).", "r²SCAN+rVV10 relaxation of the products, in VASP, with the learned potential PET-MAD choosing the steps, 7 runs (112 atoms): 249 to 488 s each on 16 vCPUs (AMD EPYC, Intel Xeon).", "single points in r²SCAN+rVV10, then rev-vdW-DF2, then r²SCAN, then PBE0-D3(BJ), in VASP, 11 runs (2 to 112 atoms): 238 to 2,883 s each on 16 vCPUs (AMD EPYC, Intel Xeon).", "r²SCAN+rVV10 vibrations of the reacting atoms, by finite differences, in VASP, 14 runs (110 to 112 atoms): 866 to 1,955 s each on 16 vCPUs (AMD EPYC, Intel Xeon).", "r²SCAN+rVV10 single points with no spin, opposed spins and as a triplet, in VASP, 7 runs (112 atoms): 1,011 to 3,280 s each on 16 vCPUs (AMD EPYC, Intel Xeon).", "r²SCAN+rVV10 relaxation of the film once the gas is taken out, in VASP, with the learned potential PET-MAD choosing the steps, 7 runs (110 atoms): 390 to 1,493 s each on 16 vCPUs (AMD EPYC, Intel Xeon).", "r²SCAN+rVV10 relaxation and vibrations of the free gas, in VASP (2 atoms): 341 s on 16 vCPUs (Intel Xeon)."]}